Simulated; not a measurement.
{"formula": "Y3RuZn2", "space_group": "Cmmm", "property": "relaxed structure and formation energy", "method": {"name": "r²SCAN", "program": "dft", "known_error": "On alloys and other crystals with few anions or none in our tests, it missed measured formation enthalpies by 0.05 eV per atom and volumes by 1.5% on average. Its competing phases and elements may have used any of our builds. Put on one zero, their energies agreed within 0.13 meV per atom in nine of ten, but about one magnetic run in fifty ended in another state."}, "notes": ["A learned potential took the relaxation's first steps, and DFT finished it. No distortion of lower symmetry was looked for, except any that an order of spins or orbitals brings, so the crystal may be unstable against one.", "The hull is built from a list of measured and predicted phases of these elements, in the same method. Most of those were relaxed by a learned potential and then loosely by DFT, which in a few left the potential's cell as it was.", "In our tests the cohesive energies of 22 transition metals missed by 0.4 eV per atom on average, and a compound carries its elements' errors in proportion.", "The states at the Fermi level are averaged over about 0.1 eV.", "A label such as Y1 counts that element's sites, in the structure's order.", "The formation energy is relative to hcp Y (ferromagnetic in r²SCAN, unlike the real metal; the moments lower that metal by about 40 meV per Y atom), hcp Ru and hcp Zn.", "Our list of phases has no other structure of this formula, so none was compared."], "values": {"formation_energy_eV_per_atom": -0.401, "energy_above_hull_meV_per_atom": 0, "cohesive_energy_eV_per_atom": 4.0, "band_gap_eV": 0.0, "states_at_fermi_level_per_eV_per_atom": 0.61, "unenhanced_sommerfeld_coefficient_mJ_per_K2_per_mol_of_atoms": 1.44, "density_g_per_cm3": 6.39, "volume_Å3_per_atom": 21.58, "magnetic_order": "none", "dimensions_of_bonding": 3, "is_polar": false, "nearest_neighbours_Å": {"Y–Ru": 2.95, "Y–Zn": 3.0}, "neighbours": {"Y1": "2 Ru at 2.97 Å, 6 Zn (2 at 3.00, 2 at 3.07 and 2 at 3.08 Å) and 6 Y (1 at 3.40, 4 at 3.53 and 1 at 3.69 Å)", "Y2": "3 Ru (1 at 2.95 and 2 at 2.98 Å), 5 Zn at 3.02 to 3.14 Å and 5 Y (1 at 3.33, 2 at 3.42 and 2 at 3.53 Å)", "Ru": "8 Y (2 at 2.95, 2 at 2.97 and 4 at 2.98 Å), 4 Zn (2 at 3.47 and 2 at 3.54 Å) and 2 Ru at 3.53 Å", "Zn1": "8 Y (4 at 3.00 and 4 at 3.02 Å) and 4 Ru at 3.47 Å", "Zn2": "8 Y (4 at 3.08 and 4 at 3.14 Å)", "Zn3": "8 Y (4 at 3.07 and 4 at 3.10 Å), 4 Zn (2 at 3.48 and 2 at 3.50 Å) and 2 Ru at 3.54 Å"}, "lowest_mixture_of_other_formulas": [{"formula": "Y2RuZn", "space_group": "P4/mmm", "share_of_atoms": 0.5, "formation_energy_eV_per_atom": -0.396, "structure_is_from": "OQMD"}, {"formula": "Y6RuZn5", "space_group": "Cmmm", "share_of_atoms": 0.5, "formation_energy_eV_per_atom": -0.405, "structure_is_from": "Alexandria"}], "energy_above_that_mixture_meV_per_atom": 0}, "structure": {"cell": {"a": 4.937, "b": 14.801, "c": 7.088}, "sites": [["Y", "4k", 0, 0, 0.2399], ["Y", "8n", 0, 0.3298, 0.235], ["Ru", "4i", 0, 0.1649, 0], ["Zn", "2b", 0.5, 0, 0], ["Zn", "2c", 0.5, 0, 0.5], ["Zn", "4j", 0, 0.1661, 0.5]], "relaxed_in": "r²SCAN", "before_relaxation": {"source": "a guess, made by putting other elements into another crystal's structure, and relaxing or resizing it with learned potentials", "space_group": "Cmmm", "cell": {"a": 4.957, "b": 14.847, "c": 7.053}, "sites": [["Y", "4k", 0, 0, 0.2429], ["Y", "8n", 0, 0.3292, 0.2373], ["Ru", "4i", 0, 0.1645, 0], ["Zn", "2b", 0.5, 0, 0], ["Zn", "2c", 0.5, 0, 0.5], ["Zn", "4j", 0, 0.1648, 0.5]]}}, "notes_on_the_results": {"notes": ["The relaxed crystal is itself among the listed phases, one built by analogy with a form of Y₃RuRh₂.", "No lower state came from starting with parallel or opposed spins."]}, "run_times": {"relaxation_and_ground_state": ["The learned potential PET-MAD, first guess at the structure, which DFT may not use (12 atoms): 16 s on 4 vCPUs (AMD EPYC).", "r²SCAN single point, 9 runs (12 atoms): from 11 s (144 k-points, light settings) to 35 s (144 k-points, spin-polarised, light settings) on 4 vCPUs (AMD EPYC), summing to 3.4 min.", "r²SCAN single point, 4 runs: from 11 s (12 atoms, 360 k-points) to 24 s (24 atoms, 80 k-points, spin-polarised, light settings) on 16 vCPUs (AMD EPYC), summing to 61 s.", "r²SCAN relaxation (12 atoms, 144 k-points, 5 steps): 15 s on 16 vCPUs (AMD EPYC).", "r²SCAN single point with band energies (12 atoms, 200 k-points, bands at 190 k-points): 15 s on 16 vCPUs (AMD EPYC).", "Together these used 39 vCPU-minutes."]}}